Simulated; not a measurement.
{"formula": "Ta3Ge", "space_group": "P4_2/n", "property": "barrier to an atom's migration", "of": {"atom": "Ta", "mechanism": "interstitial", "path": "the easiest"}, "method": {"name": "r²SCAN in a supercell, on paths from nudged elastic bands in the learned potential PET-MAD", "program": "The DFT code, with UPET 0.3.1 and ASE 3.30 for the paths", "known_error": ""}, "notes": ["The barrier is the least energy, above the lowest form of one isolated interstitial, at which the hops that were found join into an endless path. The energy to make the interstitial, its binding to other defects, and zero-point motion are left out.", "The supercell has 64 atoms and repeats every 10.5 Å, with the crystal's lattice held. The interstitial is neutral, since the crystal is a metal.", "The potential's own figures and the hops' lengths come from structures that the learned potential PET-MAD relaxed and DFT didn't. The potential was trained on r²SCAN.", "An element's sites are numbered in the order in which the structure lists them.", "The search follows a limited number of forms and hops, and can miss a lower path.", "Fixed settings of the search for hops, unless a run says otherwise: BFGS relaxes the defect's forms to 0.015 eV/Å or for 150 steps, whichever comes first. Each hop is first relaxed halfway along, in up to 5 of the roomiest ways past the atoms in between. Only hops that may bear on a barrier, and a few more, get a band, by one of those ways. Another way gets one only if its middle lies below that band's top, so a lower way can be missed. A band starts with 5 to 9 images between its ends, and has springs of 1 eV/Å² and the improved tangent. FIRE moves it to 0.3 eV/Å or for 25 steps, and then, with its top image climbing and looser limits for the others, to 0.04 eV/Å or for 80 steps. A band that passes a resting place is split there. A top image that hasn't settled is then moved on its own, by BFGS. A hop is given up if its ends relax to other places, if over 0.12 eV/Å is left on its top image, or if an atom jumps over 2.2 Å between images. In a larger cell BFGS relaxes each form and saddle to 0.01 eV/Å or for 110 steps, with a saddle kept from moving along its unstable mode, or along its band if none is found. It counts as lost there if its fastest atom's distance to one of its 4 nearest neighbours changes by over 0.3 Å. Any band still running 120 minutes into the search is stopped, and so is any relaxation at 180 minutes.", "Fixed settings of the denser bands in PET-MAD: up to 12 hops that still have no saddle, and may decide the easiest path or the barrier that was asked for, get such bands from two starts, and keep the lower. Those have 7 to 35 images between their ends, whatever number the run has set, and springs of 5 eV/Å². FIRE moves them whole for up to 250 steps, and only then do their top images climb, by BFGS. They are given up 220 minutes into the search, and in this potential the search's other two limits on time are 180 minutes longer than usual.", "Fixed settings of DFT's correction of a hop: it takes up to 10 quasi-Newton steps, which start from the potential's force constants and move no atom over 0.2 Å. They end once the next is predicted to change the energy by under 0.02 eV, or 0.06 after the last that is allowed, and that change is added. A saddle whose first forces reach 0.15 eV/Å (rms) is also tested by a step off it, if any step is left.", "The values leave out spin–orbit coupling."], "caution": "Some of these results are doubtful; see the notes after them.", "structure": {"origin_choice": 2, "cell": {"a": 10.254, "c": 5.249}, "sites": [["Ta", "8g", 0.0375, 0.562, 0.2349], ["Ta", "8g", 0.1007, 0.2323, 0.03], ["Ta", "8g", 0.151, 0.6647, 0.7169], ["Ge", "8g", 0.0463, 0.2213, 0.5336]], "relaxed_in": "r²SCAN", "starting_structure": "a calculated one from the Materials Project"}, "values": {"barrier_eV": 0.51, "path_crosses_the_crystal": "along c", "hops_calculated_in_DFT": [{"between": "form A and form A", "atoms_move_by_Å": [2.03, 1.84, 0.84, 0.84], "saddle_above_the_lowest_form_eV": 0.51}], "neighbours_of_the_atom_that_moves_farthest": {"at_the_limiting_saddle": "4 Ta at 2.35 to 2.63 Å and 2 Ge at 2.78 Å", "nearest_other_atom_there": "Ta at 2.86 Å"}, "by_the_learned_potential_alone": {"barrier_without_size_correction_eV": 0.44, "energies_along_the_limiting_hop_without_size_correction_eV": [0.0, 0.16, 0.35, 0.44, 0.36, 0.12, 0.01], "limiting_hop_bows_by_Å": 0.3}}, "ground_state": {"method": "r²SCAN", "program": "dft", "energy_above_hull_meV_per_atom": 0, "magnetic_order": "none"}, "notes_on_the_results": {"notes": ["As the potential relaxes it in this supercell, without DFT, the interstitial can rest in several forms. Form A is a pair of Ta atoms 2.53 Å apart, in place of one on a site of Ta1. Form B, which is 0.51 eV higher, is at (0.75, 0.25, 0.03), with 4 Ta at 2.44 Å and 2 Ge at 2.92 Å. Form C, which is 0.67 eV higher, is at (0.65, 0.32, 0.12), with 5 Ta at 2.38 to 2.72 Å and 2 Ge at 2.68 to 2.79 Å.", "The barrier isn't corrected for the strain between the defect and its periodic copies, which is often worth 0.1 eV. The potential's correction, from a cell of 256 atoms (17.9 Å), wasn't applied, since its energies shift there against each other by up to 0.21 eV, which is more than strain would explain, so the cell's size may matter more than usual. With the larger cell's energies, the potential's own barrier would go from 0.44 to 0.50 eV. No elastic band was run there, and its forms and saddles were only relaxed again, so one of them may have turned into another.", "On the potential's interstitial and saddle, r²SCAN found forces of 0.18 eV/Å (rms). Relaxing them in r²SCAN moved atoms by up to 0.15 Å. That took 1 step for the interstitial and 4 steps for the saddle.", "Of 58 candidate hops, the potential has a finished band for 37. The search dropped 6 of the 58 beforehand, for lying over about 5 eV halfway or for sliding to another resting place. With no correction for the cell's size, it has the limiting hop's top at 0.44 eV. The lowest hops that this calculation left to the potential are one from form A to form B, in which 2 atoms move together, by 1.61 and 0.84 Å, with its top at 0.65 eV; one from form A to form C, in which 2 atoms move together, by 1.78 and 0.84 Å, at 0.84 eV; one from form B to form C, in which 2 atoms move together, by 1.86 and 1.76 Å, at 0.89 eV. Those with no finished band include one from form B to form C, in which 2 atoms move, by 1.88 and 1.82 Å, whose roughly relaxed middle lies at 0.37 eV (though its saddle is probably over 0.67).", "No barrier is given for all three directions, since the search in the learned potential failed to reach the saddle of a hop that may decide the barrier, and a second search, in PET-OMat, gave no sound path either.", "In the supercell the potential has 0.44 eV for the saddle that limits its own easiest path, and on the same structures, with no atom moved, a second potential, PET-OMat, has 0.37 eV.", "The remaining notes are on the crystal's structure and ground state.", "Only estimates put some other structures of this formula higher, so one may still be lower. They rest partly on a stored DFT result in the DFT code's r²SCAN+rVV10, shifted by a fit to the scale of the DFT code's r²SCAN, and partly on a structure that a learned potential relaxed, and DFT didn't."]}, "run_times": {"this_property": ["The learned potential PET-MAD, relaxations and nudged elastic bands for an interstitial's hops, then single points of the smaller cell in PET-OMat (65 atoms, at least 37 paths, minima and saddles relaxed again with 257 atoms): 3.1 h on 16 vCPUs (Intel Xeon).", "The learned potential PET-MAD, finite-difference Hessian to precondition DFT's steps, 2 runs (65 atoms): 36 to 38 s each on 4 vCPUs (Intel Xeon).", "r²SCAN single point, 7 runs (65 atoms, 45 k-points): 1.9 to 2.1 min each on 16 vCPUs (AMD EPYC), summing to 14 min.", "Together these used 54 vCPU-hours."]}}